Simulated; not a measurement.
{"formula": "Y8Sc", "space_group": "I4/mmm", "property": "a calculation that gave no result", "of": {"calculation": "magnetocrystalline anisotropy", "settings": {"functional": "r2SCAN", "self-consistent": false}}, "method": {"name": "magnetocrystalline anisotropy, for the crystal as relaxed in r²SCAN", "program": "dft"}, "caution": "The crystal's structure or ground state is in some doubt; see the notes after the results.", "structure": {"cell": {"a": 10.783, "c": 5.071}, "sites": [["Y", "8h", 0.3381, 0.3381, 0], ["Y", "8i", 0.3329, 0, 0], ["Sc", "2a", 0, 0, 0]], "relaxed_in": "r²SCAN", "starting_structure": "a calculated one from the Alexandria database"}, "ground_state": {"method": "r²SCAN", "program": "dft", "energy_above_hull_meV_per_atom": 76, "magnetic_order": "antiferromagnetic"}, "notes_on_the_results": {"notes": ["The anisotropy is not settled, since the spins' response to spin–orbit coupling could not be solved.", "The remaining notes are on the crystal's structure and ground state.", "DFT often gives a metal weak moments that the real one lacks, so this one's may not be real.", "In its magnetic order, a distortion shifts atoms by up to 0.03 Å, which is averaged out in the structure that is given."]}, "run_times": {"this_calculation": ["r²SCAN single point with force-theorem magnetic anisotropy, stopped by an error (18 atoms, 75 k-points, spin-polarised): 4.9 min on 16 vCPUs (AMD EPYC)."]}}